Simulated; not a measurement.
{"material": "amorphous SiO₂/largely crystalline HfO₂ with an oxide layer of 50% Ca and 50% La, at 3.6×10¹⁴ cations/cm²", "family": "thinner and thicker dipole layers between amorphous silica and largely crystalline hafnia", "design": {"dopant": "Ca", "codopant": "La", "share": 50, "cations": 4}, "added_cations_1e14_per_cm2": {"Ca": 1.81, "La": 1.81}, "method": "Learned potentials made this structure. NEP89 quenched the two films, and PET-MAD relaxed them, and then, with every mass set to 25 u, melted the middle of the stack at 5000 K, held it at 3200 K for 4.5 ps, cooled it to 1400 K in 9 ps and then to 100 K, and relaxed it. r²SCAN at 500 eV (PAW, Γ point, dipole correction) then relaxed it for up to 12 steps, towards 0.12 eV/Å. Atoms tagged 0 stayed where the potentials put them, and those tagged 2 moved as one body. The undoped stacks' and crystalline oxides' values were calculated beforehand in the DFT code, with the same PAW files. A threshold shift is the vacuum step of a blank, which is the same stack with a layer of HfO₂, less this stack's. The blank's layer has as many cations as this one. What HSE06 adds to the blank is taken from a blank with eight. No cell was tested for whether bonds still join the silica to the hafnia.", "check_against_measurements": "At this dose the method failed its check. With La, Al and Y, mean shifts from the blank were 0.165 V off, where predicting no shift gives 0.166, though the three came out in the measured order. From the stack with no layer, which wasn't the check's zero, they were 0.05 V off. The measured values were interpolated or scaled from other doses, and the other elements and quantities are unchecked at this one. No measured shift was compared for Ca. Measured with La alone, in other stacks: −55 mV for each 10¹⁴/cm² (Suarez-Segovia et al., IEEE Electron Device Letters), and −0.35 V from a cap of unknown dose (Sato et al., VLSI Symposium 2008).", "limits": "There is no silicon channel, gate metal or fixed charge, and the layer was put at the interface by hand. The potentials have no explicit long-range electrostatics. PET-MAD's energies favour large dipoles more than r²SCAN's do, so it probably exaggerates differences between layers. The slab's free faces can set its gap. The melt's height is fixed by an assumed volume for each oxide, which the added thickness mostly repeats.", "note": "This is one small glass. Its step scatters from glass to glass by 0.6 to 1.2 V, depending on the layer, so only the mean of many is a prediction. A state's shares are as the DFT code divides it among the atoms, and another division would give other shares.", "zero_of_the_shifts": "The blank only adds HfO₂ to HfO₂, which should shift nothing, yet its vacuum step lies 0.21 ± 0.05 V from that of the stack with no layer, for an unknown cause. So the zero of these shifts is unsure by about that much, and those from the blank were mostly more negative than the measured ones.", "threshold_shift_of_all_cells_V": {"mean": -0.35, "standard_error": 0.078, "cells": 127, "mean_from_the_stack_with_no_layer": -0.136}, "r2SCAN": {"vacuum_step_hafnia_less_silica_eV": -1.763, "slab_gap_eV": 3.588, "highest_filled_state_shares": {"O": 0.94, "Si": 0.05, "Hf": 0.0, "La": 0.0, "Ca": 0.01}, "lowest_empty_state_shares": {"O": 0.4, "Si": 0.0, "Hf": 0.6, "La": 0.0, "Ca": 0.0}, "threshold_shift_V": -0.712, "largest_force_left_eV_per_angstrom": 0.036, "dopants": {"Ca": {"effective_coordination_number": 4.55, "oxygen_bond_angstrom": 2.317, "share_of_its_oxygens_on_Si": 1.0, "share_of_its_oxygens_on_Hf": 0.11}, "La": {"effective_coordination_number": 5.38, "oxygen_bond_angstrom": 2.405, "share_of_its_oxygens_on_Si": 0.5, "share_of_its_oxygens_on_Hf": 0.58}}, "Si_O_Si_bridges": 42, "oxygens_on_one_Si": 12, "O_O_bonds": 0}, "structure_from_the_learned_potentials": {"cell_angstrom": [10.5, 10.5, 28.0], "elements": "O O O O O O Si Si Si O O O Si O Si Si Si Si O O O O O Si O O O Si O O Si O O O Si O O O Si O O Si O O O O O Si Si O Si O O O O O Si O O Si O Si O Si Si Si O O Si O O O O Hf Hf O Hf Hf O O Hf O O O Hf O O O O O O O Hf O Hf O O O O O Hf Hf O O O Hf Hf Hf O Hf O Hf O O O Hf O Hf O O O O O Hf O O O O O Hf O O Hf O Hf O O O Hf O O Hf Hf O O O La Ca O Ca La O O", "tags": "110011000000110100011000011101011011011011000001000010111000010101010111122221121222212121222121212221222112111121121212212111122212111111112212111111111", "positions_angstrom": [[1.377, 3.744, 13.983], [3.466, 4.797, 10.474], [2.245, 6.961, 6.06], [9.739, 0.756, 5.273], [10.368, 1.282, 10.45], [6.799, 10.028, 10.297], [4.377, 3.445, 6.841], [8.325, 4.834, 6.622], [2.793, 5.748, 6.988], [3.972, 4.904, 6.209], [1.731, 2.239, 8.912], [9.006, 8.667, 5.601], [6.155, 7.091, 14.353], [7.725, 6.808, 14.42], [6.05, 4.673, 8.85], [7.596, 0.243, 11.487], [5.438, 9.182, 6.678], [8.047, 7.608, 6.398], [8.058, 1.578, 7.044], [2.068, 2.243, 11.478], [3.676, 7.336, 10.917], [2.16, 9.079, 7.811], [0.265, 2.458, 6.85], [9.608, 6.411, 8.633], [4.755, 3.789, 8.402], [6.623, 3.824, 10.136], [5.378, 6.764, 12.913], [10.473, 10.335, 11.16], [3.973, 8.956, 6.002], [8.505, 4.248, 11.946], [6.451, 1.424, 6.922], [7.914, 1.786, 11.083], [2.835, 5.786, 13.068], [10.213, 9.863, 7.48], [9.86, 4.962, 11.337], [0.2, 3.871, 10.483], [1.187, 9.284, 5.403], [5.566, 6.092, 9.424], [5.678, 1.439, 13.449], [9.506, 5.06, 7.734], [9.432, 6.074, 10.208], [1.398, 5.303, 13.685], [5.422, 9.258, 8.321], [1.712, 4.614, 7.46], [3.032, 2.526, 6.728], [6.487, 8.022, 6.271], [5.645, 2.652, 6.21], [3.942, 6.121, 9.784], [9.346, 2.083, 6.184], [3.34, 6.514, 8.301], [2.411, 8.58, 6.275], [6.914, 4.845, 7.469], [6.698, 0.3, 12.832], [8.411, 7.38, 8.007], [0.667, 9.379, 9.992], [8.984, 9.927, 11.635], [0.972, 2.457, 10.354], [0.404, 7.352, 8.404], [8.251, 6.157, 5.685], [1.647, 2.975, 7.482], [6.047, 0.08, 6.118], [3.808, 6.955, 12.543], [5.942, 1.275, 8.455], [7.333, 3.228, 11.49], [10.173, 9.781, 5.859], [5.558, 10.48, 9.363], [8.738, 3.546, 5.7], [4.298, 0.413, 10.218], [0.667, 8.96, 8.424], [6.192, 2.877, 12.641], [0.19, 5.615, 12.568], [5.616, 8.594, 14.814], [3.266, 8.334, 13.241], [2.064, 4.509, 21.194], [9.062, 4.503, 21.2], [0.313, 0.367, 20.903], [0.318, 7.092, 22.296], [3.774, 8.403, 18.489], [2.198, 7.03, 18.768], [7.316, 5.618, 20.916], [7.163, 8.33, 18.55], [7.316, 0.369, 20.909], [5.567, 5.948, 22.727], [0.297, 3.089, 20.712], [3.814, 1.839, 22.295], [9.05, 9.237, 18.979], [2.063, 0.699, 22.713], [5.327, 1.988, 18.09], [5.561, 3.137, 22.68], [2.062, 9.643, 18.933], [2.073, 8.392, 22.659], [3.832, 8.341, 20.707], [0.309, 1.84, 22.294], [1.113, 6.093, 15.101], [3.822, 7.094, 22.295], [5.331, 7.145, 18.51], [9.068, 8.39, 22.672], [0.541, 4.158, 16.892], [2.068, 5.952, 22.718], [2.056, 3.139, 22.662], [5.568, 9.754, 21.191], [0.468, 8.135, 18.653], [9.064, 0.694, 22.72], [3.817, 0.369, 20.901], [5.572, 8.39, 22.67], [7.247, 3.115, 18.51], [5.908, 0.492, 16.878], [5.567, 4.503, 21.203], [2.507, 10.441, 15.256], [3.783, 3.259, 18.559], [2.379, 2.023, 17.834], [5.734, 5.615, 17.241], [5.559, 0.694, 22.718], [10.468, 6.578, 17.589], [2.009, 4.284, 19.114], [7.312, 1.84, 22.302], [7.172, 4.222, 16.881], [9.063, 9.753, 21.193], [5.612, 4.344, 19.071], [9.071, 5.947, 22.724], [3.822, 3.09, 20.714], [0.313, 9.233, 17.012], [3.82, 5.616, 20.91], [9.253, 0.132, 17.158], [7.769, 1.498, 17.476], [4.161, 9.887, 17.014], [9.064, 3.913, 19.016], [9.055, 3.137, 22.678], [7.31, 3.087, 20.717], [2.066, 9.758, 21.187], [5.612, 9.616, 19.063], [0.314, 5.615, 20.91], [1.678, 0.31, 17.049], [10.435, 1.154, 18.39], [0.405, 3.096, 18.528], [3.11, 7.545, 16.561], [0.087, 0.962, 15.874], [7.562, 6.729, 17.464], [3.682, 8.818, 15.176], [5.387, 6.104, 15.404], [0.312, 8.34, 20.71], [7.32, 7.094, 22.302], [1.844, 5.758, 17.068], [7.322, 8.338, 20.712], [7.394, 9.568, 16.931], [5.841, 1.32, 15.078], [9.047, 5.68, 15.928], [4.122, 2.718, 10.833], [4.137, 1.302, 13.035], [2.948, 9.64, 11.333], [1.733, 1.588, 13.741], [1.013, 10.278, 12.362], [3.746, 4.743, 17.2]]}, "structure_after_r2SCAN": {"cell_angstrom": [10.5, 10.5, 28.0], "elements": "O O O O O O Si Si Si O O O Si O Si Si Si Si O O O O O Si O O O Si O O Si O O O Si O O O Si O O Si O O O O O Si Si O Si O O O O O Si O O Si O Si O Si Si Si O O Si O O O O Hf Hf O Hf Hf O O Hf O O O Hf O O O O O O O Hf O Hf O O O O O Hf Hf O O O Hf Hf Hf O Hf O Hf O O O Hf O Hf O O O O O Hf O O O O O Hf O O Hf O Hf O O O Hf O O Hf Hf O O O La Ca O Ca La O O", "tags": "110011000000110100011000011101011011011011000001000010111000010101010111122221121222212121222121212221222112111121121212212111122212111111112212111111111", "positions_angstrom": [[1.495, 3.902, 13.93], [3.526, 4.827, 10.485], [2.245, 6.961, 6.06], [9.739, 0.756, 5.273], [10.359, 1.335, 10.453], [6.741, 10.057, 10.34], [4.377, 3.445, 6.841], [8.325, 4.834, 6.622], [2.793, 5.748, 6.988], [3.972, 4.904, 6.209], [1.731, 2.239, 8.912], [9.006, 8.667, 5.601], [6.291, 7.259, 14.172], [7.866, 7.0, 14.217], [6.05, 4.673, 8.85], [7.576, 0.296, 11.486], [5.438, 9.182, 6.678], [8.047, 7.608, 6.398], [8.058, 1.578, 7.044], [2.086, 2.291, 11.439], [3.715, 7.404, 10.826], [2.16, 9.079, 7.811], [0.265, 2.458, 6.85], [9.608, 6.411, 8.633], [4.755, 3.789, 8.402], [6.666, 3.869, 10.133], [5.497, 6.913, 12.748], [10.452, 10.38, 11.153], [3.973, 8.956, 6.002], [8.598, 4.26, 11.942], [6.451, 1.424, 6.922], [7.909, 1.824, 11.042], [2.949, 5.926, 12.994], [10.213, 9.863, 7.48], [9.914, 5.014, 11.306], [0.244, 3.929, 10.438], [1.187, 9.284, 5.403], [5.588, 6.109, 9.391], [5.741, 1.586, 13.455], [9.506, 5.06, 7.734], [9.42, 6.109, 10.206], [1.511, 5.444, 13.585], [5.422, 9.258, 8.321], [1.712, 4.614, 7.46], [3.032, 2.526, 6.728], [6.487, 8.022, 6.271], [5.645, 2.652, 6.21], [3.976, 6.141, 9.76], [9.346, 2.083, 6.184], [3.34, 6.514, 8.301], [2.411, 8.58, 6.275], [6.914, 4.845, 7.469], [6.736, 0.416, 12.86], [8.411, 7.38, 8.007], [0.638, 9.413, 9.98], [8.964, 9.972, 11.619], [0.978, 2.494, 10.333], [0.404, 7.352, 8.404], [8.251, 6.157, 5.685], [1.647, 2.975, 7.482], [6.047, 0.08, 6.118], [3.917, 7.081, 12.445], [5.942, 1.275, 8.455], [7.392, 3.282, 11.474], [10.173, 9.781, 5.859], [5.53, 10.489, 9.358], [8.738, 3.546, 5.7], [4.251, 0.436, 10.177], [0.667, 8.96, 8.424], [6.296, 2.997, 12.667], [0.274, 5.715, 12.491], [5.739, 8.742, 14.657], [3.375, 8.474, 13.117], [2.215, 4.758, 21.007], [9.212, 4.752, 21.013], [0.463, 0.617, 20.716], [0.469, 7.342, 22.109], [3.906, 8.6, 18.306], [2.339, 7.264, 18.596], [7.466, 5.867, 20.729], [7.331, 8.548, 18.358], [7.466, 0.618, 20.722], [5.718, 6.198, 22.54], [0.448, 3.338, 20.525], [3.965, 2.089, 22.108], [9.203, 9.466, 18.804], [2.213, 0.949, 22.526], [5.48, 2.227, 18.022], [5.712, 3.386, 22.493], [2.208, 9.873, 18.764], [2.224, 8.642, 22.472], [3.982, 8.591, 20.52], [0.46, 2.09, 22.108], [1.221, 6.298, 14.96], [3.973, 7.344, 22.108], [5.491, 7.399, 18.311], [9.219, 8.639, 22.486], [0.663, 4.373, 16.727], [2.219, 6.202, 22.532], [2.207, 3.388, 22.475], [5.719, 10.003, 21.004], [0.594, 8.363, 18.47], [9.215, 0.944, 22.533], [3.968, 0.618, 20.714], [5.723, 8.64, 22.483], [7.401, 3.35, 18.343], [6.034, 0.675, 16.88], [5.718, 4.753, 21.016], [2.6, 10.606, 15.137], [3.931, 3.508, 18.382], [2.532, 2.271, 17.657], [5.9, 5.836, 17.064], [5.71, 0.943, 22.531], [10.618, 6.801, 17.424], [2.148, 4.537, 18.923], [7.462, 2.09, 22.115], [7.328, 4.427, 16.704], [9.214, 10.003, 21.006], [5.766, 4.608, 18.889], [9.222, 6.196, 22.537], [3.973, 3.339, 20.527], [0.459, 9.464, 16.841], [3.97, 5.866, 20.724], [9.396, 0.358, 16.933], [7.914, 1.683, 17.404], [4.27, 10.09, 16.868], [9.218, 4.158, 18.843], [9.206, 3.387, 22.491], [7.461, 3.336, 20.53], [2.217, 10.008, 21.0], [5.797, 9.885, 18.857], [0.465, 5.864, 20.723], [1.83, 0.532, 16.936], [10.617, 1.367, 18.173], [0.551, 3.322, 18.352], [3.26, 7.732, 16.381], [0.204, 1.19, 15.668], [7.717, 6.942, 17.284], [3.819, 9.026, 15.016], [5.553, 6.251, 15.221], [0.463, 8.589, 20.523], [7.471, 7.344, 22.115], [1.991, 5.972, 16.912], [7.472, 8.588, 20.525], [7.547, 9.77, 16.748], [5.919, 1.495, 15.076], [9.204, 5.89, 15.732], [4.154, 2.737, 10.856], [4.21, 1.476, 13.016], [2.853, 9.628, 11.178], [1.755, 1.71, 13.672], [1.01, 10.324, 12.333], [3.895, 4.971, 17.022]]}, "run_times": ["melt and quench of 2 cells with the learned potential PET-MAD, 64 runs (153 atoms): 2,078 to 5,791 s each on 4 vCPUs (AMD EPYC, Intel Xeon).", "r²SCAN relaxation, 127 runs (153 atoms): 92 to 796 s each on 16 vCPUs (AMD EPYC, Intel Xeon).", "HSE06 single point, 4 runs (153 atoms): 467 to 1,190 s each on 16 vCPUs (AMD EPYC, Intel Xeon)."]}